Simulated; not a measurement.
{"material": "A free film of α-PbO₂-type (Pbcn) GeO2 with (001) faces, 6 layers of cations thick, in a 2×1 cell, at its crystal's own lattice, with 2 × (H2O taken up) on each face of the cell", "series": ["A free film of α-PbO₂-type (Pbcn) GeO2 with (001) faces, 6 layers of cations thick, in a 2×1 cell, at its crystal's own lattice, with n × (H2O taken up) on each face of the cell. What changes is the number n.", "A free film of α-PbO₂-type (Pbcn) GeO2 with (001) faces, 6 layers of cations thick, in a 2×1 cell, at its crystal's own lattice, with both faces ended alike. What changes is the ending."], "method": "Plane-wave PAW DFT in VASP 6.6.1, with static nuclei and a 600 eV cutoff, on a neutral periodic film of Ge24O52H8 with 14 Å of vacuum and a dipole correction. It was cut from the crystal's r²SCAN+rVV10 structure (indexed on a cell of 4.305, 5.324 and 4.773 Å at 90.0°, 90.0° and 90.0°), with a face of 8.611 × 5.324 Å at 90.0°. Energies are on a 1×3 k-mesh that is shifted off Γ. Levels are on a 2×4 one with Γ, which can miss a band's edge, and so are HSE06's energies, as differences from r²SCAN+rVV10's. One-shot HSE06 is HSE06's energy and levels on r²SCAN+rVV10's orbitals, without self-consistency. There is no vibrational energy, substrate or electrode. The learned potential PET-MAD, with an electrostatic term of ours, relaxed 609 arrangements of a face on 1 cut of the crystal, with the inside held, and then 44 whole films. With its steps, r²SCAN+rVV10 relaxed 3 structures, and this is the lowest that keeps the phase. The others ended +0.03 and +0.06 eV from it. No larger cell was searched, and no other phase unless the film fell into it. Its cations were cut only as they can be in the face's smallest cell. Every atom was free, with no symmetry. The other functionals' values are single points on that structure and on its crystal's. By our own marks, a film keeps its phase if at most a twentieth of its middle layers' bonds break, as few are new, and as vectors they lie within 0.35 Å of the crystal's on average. A bond that moves by over 1.2 Å counts as broken.", "known_errors": ["r²SCAN+rVV10's adsorption energies of water, with no vibrations, against 10 heats measured on oxides' powders: 39% off on average (our mark is 25%), and 10 are too large in size; the changes between them are 59% off (mark 50%), and 26 of 33 go the right way. This missed our marks.", "r²SCAN+rVV10's adsorption energies of water and ammonia, with no vibrations, against 6 from thermal desorption off single faces of TiO2 and MgO: 24% off on average (our mark is 25%), and 5 are too large in size; the changes between them are 40% off (mark 50%), and 6 of 6 go the right way. This met our marks.", "r²SCAN+rVV10's surface energies with water, against 7 measured on powders: 62% off on average (our mark is 25%), and 0 are too large in size; the changes between them are 92% off (mark 50%), and 13 of 17 go the right way. This missed our marks.", "The crystals' ionisation energies in HSE06, one-shot or self-consistent, against 9 from photoemission on oxides and GaN: 7% off on average (our mark is 10%), and 3 are too large in size; the changes between them are 71% off (mark 50%), and 24 of 27 go the right way. This missed our marks.", "A search with twice the effort, from another seed, found a lower form, by over 0.02 J/m², in 3 of 34 films with an ending or moved ions that keep their phase. The largest gain was 0.09 J/m², or 8% of their mean surface energy.", "The records give the forms so found, but a film with no such start may have missed as much.", "With hydrogen on the faces, the levels depend on which of several nearly tied arrangements is lowest. In 33 of our first 94 watered films with several forms, those within 0.1 eV of each other differed by over 0.5 eV in the vacuum's step, and by up to 1.9 eV, or 30% of an ionisation energy.", "In PBEsol, Quantum ESPRESSO's energies for each area differ from VASP's by 1.1% on average, in 82 of our bare films.", "On average over the 15 of our bare GeO2 films that had both, one-shot HSE06 differs from self-consistent HSE06 by 0.5% in the energy for each area, +0.01 eV (+0.1%) in the ionisation energy and -0.02 eV (-0.6%) in the gap."], "thickness_at_the_crystal's_density_nm": 1.43, "r²SCAN+rVV10_phase": "Of the 72 bonds that its middle has as cut, it has broken 0, and it has made 0 new. As vectors they lie 0.03 Å from the crystal's. The coordination there is 6.0. So it keeps its phase.", "energies": {"about": "The film's energy over that of its crystal and the gases, for the area of its two faces, so it's their mean. The cell takes up 4 H2O, as free molecules at 0 K.", "surface_energy_J_per_m2": {"r²SCAN+rVV10": 0.605, "r²SCAN": 0.445, "PBEsol": 0.312, "LDA": 0.287, "one-shot HSE06": 0.453, "spread_as_percent_of_the_main_value": 53}, "the_compound's_usual_phase": "rutile (P4₂/mnm)", "the_film's_energy_over_that_phase's_crystal_and_the_gases_meV_per_cation": {"r²SCAN+rVV10": 244.0, "r²SCAN": 214.8, "PBEsol": 172.4, "LDA": 159.7, "one-shot HSE06": 223.0}, "its_own_crystal's_part_of_that_meV_per_cation": {"r²SCAN+rVV10": 99.7, "r²SCAN": 108.8, "PBEsol": 98.0, "LDA": 91.3, "one-shot HSE06": 115.0}, "coverage": "4.36 × (H2O taken up) per nm²", "energy_of_the_change_from_the_bare_film_eV": {"for": "each (H2O taken up)", "r²SCAN+rVV10": -1.602, "r²SCAN": -1.399, "PBEsol": -1.311, "LDA": -1.835, "one-shot HSE06": -1.085, "methods_agree_on_the_sign": "yes"}}, "r²SCAN+rVV10_stress": {"about": "The film's stress beyond its crystal's, as the mean of its two faces. It's positive where a face would shrink, and x is along the cell's first axis.", "surface_stress_N_per_m": {"xx": 0.7, "yy": 1.59, "xy": 0.0}}, "levels_eV": {"the_top's_vacuum_over_the_bottom's": {"r²SCAN+rVV10": 0.0, "r²SCAN": 0.0, "PBEsol": 0.0, "LDA": 0.0}, "about_the_edges": "Against the vacuum beside each face. The film's own edges are its last filled and first empty levels, wherever in the film they lie. The crystal's edges are those of the bulk, placed by the mean potential at the middle layers' cations, so they leave out surface states and confinement.", "the_film's_own_edges": {"r²SCAN+rVV10": {"top": {"ionisation_energy": 7.39, "electron_affinity": 4.78}, "bottom": {"ionisation_energy": 7.39, "electron_affinity": 4.78}, "gap": 2.61}, "one-shot HSE06": {"top": {"ionisation_energy": 8.28, "electron_affinity": 4.47}, "bottom": {"ionisation_energy": 8.28, "electron_affinity": 4.47}, "gap": 3.81}}, "the_crystal's_edges": {"r²SCAN+rVV10": {"top": {"ionisation_energy": 7.62, "electron_affinity": 4.84}, "bottom": {"ionisation_energy": 7.62, "electron_affinity": 4.84}, "gap": 2.78}, "one-shot HSE06": {"top": {"ionisation_energy": 8.46, "electron_affinity": 4.52}, "bottom": {"ionisation_energy": 8.46, "electron_affinity": 4.52}, "gap": 3.94}}, "change_in_the_crystal's_ionisation_energy_from_the_bare_film_as_the_faces'_mean": {"r²SCAN+rVV10": -1.46, "one-shot HSE06": -1.46, "methods_agree_on_the_sign": "yes"}}, "r²SCAN+rVV10_structure": {"about": "Coordinations are Hoppe's effective ones, with their weighted bond lengths. An anion's charge is Bader's, with its hydrogens'. A face's anions are those down to 1.2 Å under its outer layer of cations.", "space_group_within_0.05_A": "P-1", "its_cut_leaves_two_like_faces": true, "the_crystal": {"coordination": 6.0, "bond_A": 1.89, "bader_charge_e": 2.59, "anions": ["16 O on 3 cations at 1.89 Å, -1.29 e"]}, "layers_of_cations_from_the_top": {"coordination": [5.3, 5.9, 6.0, 6.0, 5.9, 5.3], "bond_A": [1.881, 1.887, 1.892, 1.892, 1.887, 1.881], "bader_charge_e": [2.52, 2.58, 2.58, 2.58, 2.58, 2.52]}, "spacings_between_them_A": [2.39, 2.392, 2.385, 2.392, 2.39], "their_changes_from_the_crystal's_percent": [0.2, 0.2, -0.1, 0.2, 0.2], "each_face's_anions_and_any_foreign_ones_inside": {"top": ["2 O on 2 cations at 1.81 Å, -1.24 e", "4 O on 3 cations at 1.93 Å, -1.28 e", "2 OH on 1 cation at 1.83 Å, -0.62 e", "2 OH on 2 cations at 1.93 Å, -0.61 e"], "bottom": ["2 O on 2 cations at 1.81 Å, -1.24 e", "4 O on 3 cations at 1.93 Å, -1.28 e", "2 OH on 1 cation at 1.83 Å, -0.62 e", "2 OH on 2 cations at 1.93 Å, -0.61 e"]}, "cell_A": [[8.611, 0.0, 0.0], [0.0, 5.324, 0.0], [0.0, 0.0, 30.2]], "fractional_positions": {"H": "0.4225 0.0224 0.7683; 0.3279 0.5225 0.7683; 0.2163 0.9774 0.7402; 0.5340 0.4774 0.7402; 0.9665 0.5280 0.2598; 0.2842 0.0281 0.2598; 0.1727 0.4832 0.2317; 0.0781 0.9832 0.2317", "O": "0.3915 0.8717 0.7525; 0.3590 0.3717 0.7525; 0.0928 0.5858 0.7260; 0.6576 0.0858 0.7260; 0.1301 0.0745 0.7255; 0.6202 0.5745 0.7254; 0.3584 0.6330 0.6739; 0.3921 0.1329 0.6738; 0.8981 0.1192 0.6730; 0.8522 0.6191 0.6730; 0.1362 0.3886 0.6458; 0.6143 0.8884 0.6457; 0.1195 0.8867 0.6426; 0.6309 0.3864 0.6426; 0.8837 0.8917 0.5922; 0.8665 0.3920 0.5921; 0.3672 0.3865 0.5916; 0.3834 0.8867 0.5914; 0.1353 0.6131 0.5667; 0.6151 0.1139 0.5665; 0.1167 0.1155 0.5662; 0.6337 0.6164 0.5660; 0.8837 0.1139 0.5131; 0.8665 0.6145 0.5128; 0.3670 0.6156 0.5126; 0.3838 0.1163 0.5123; 0.1167 0.8886 0.4877; 0.1335 0.3893 0.4874; 0.6340 0.3904 0.4872; 0.6168 0.8910 0.4869; 0.8668 0.3886 0.4340; 0.3837 0.8894 0.4339; 0.8853 0.8911 0.4335; 0.3651 0.3919 0.4333; 0.1170 0.1183 0.4086; 0.1332 0.6185 0.4084; 0.6340 0.6130 0.4079; 0.6167 0.1133 0.4078; 0.8695 0.6187 0.3574; 0.3809 0.1185 0.3574; 0.8862 0.1168 0.3543; 0.3643 0.6166 0.3542; 0.6023 0.8860 0.3270; 0.6483 0.3861 0.3270; 0.1084 0.8724 0.3262; 0.1420 0.3724 0.3261; 0.8802 0.4309 0.2746; 0.3704 0.9309 0.2745; 0.4076 0.4196 0.2741; 0.8429 0.9195 0.2740; 0.1415 0.6339 0.2475; 0.1091 0.1338 0.2475", "Ge": "0.2406 0.3680 0.7022; 0.5097 0.8681 0.7022; 0.0156 0.8298 0.6935; 0.7347 0.3300 0.6935; 0.2567 0.6522 0.6193; 0.4939 0.1517 0.6192; 0.0034 0.1654 0.6182; 0.7468 0.6649 0.6181; 0.0011 0.8417 0.5400; 0.7489 0.3431 0.5397; 0.2498 0.3455 0.5393; 0.5011 0.8469 0.5390; 0.9993 0.1579 0.4610; 0.2507 0.6593 0.4607; 0.7516 0.6617 0.4603; 0.4994 0.1632 0.4600; 0.7536 0.3403 0.3819; 0.4971 0.8397 0.3818; 0.0065 0.8534 0.3808; 0.2437 0.3528 0.3807; 0.4848 0.1755 0.3065; 0.7658 0.6753 0.3065; 0.2598 0.6376 0.2979; 0.9907 0.1373 0.2978"}}, "run_times": ["a crystal's r²SCAN+rVV10 relaxation in VASP, with steps from PET-MAD, 2 runs (6 to 12 atoms): 347 to 884 s each on 16 vCPUs (AMD EPYC).", "a search of the faces with the learned potential PET-MAD, 5 runs (36 to 84 atoms): 136 to 503 s each on 16 vCPUs (AMD EPYC, Intel Xeon).", "a film's r²SCAN+rVV10 relaxation in VASP, with steps from PET-MAD, 3 runs (36 atoms): 681 to 828 s each on 16 vCPUs (AMD EPYC, Intel Xeon).", "a film's r²SCAN+rVV10 relaxation in VASP, with steps from PET-MAD, 3 runs (84 atoms): 941 to 1,380 s each on 32 vCPUs (AMD EPYC).", "relaxations with the learned potential PET-MAD, 3 runs (36 to 84 atoms): 30 to 37 s each on 8 vCPUs (AMD EPYC, Intel Xeon).", "a film's single points in VASP, in r²SCAN+rVV10, r²SCAN, PBEsol and the LDA, with Bader's charges by critic2 (84 atoms): 1,827 s on 32 vCPUs (Intel Xeon).", "a film's one-shot HSE06 single point in VASP, after one in r²SCAN+rVV10 (84 atoms): 4,754 s on 32 vCPUs (Intel Xeon).", "a crystal's single points in VASP, in r²SCAN+rVV10, r²SCAN, PBEsol and the LDA, with Bader's charges by critic2, 3 runs (6 to 24 atoms): 267 to 495 s each on 16 vCPUs (AMD EPYC, Intel Xeon).", "a crystal's one-shot HSE06 single point in VASP, after one in r²SCAN+rVV10 (24 atoms): 512 s on 32 vCPUs (Intel Xeon).", "a crystal's one-shot HSE06 single point in VASP, after one in r²SCAN+rVV10, 3 runs (6 to 12 atoms): 287 to 1,395 s each on 16 vCPUs (AMD EPYC, Intel Xeon).", "a film's single points in VASP, in r²SCAN+rVV10, r²SCAN, PBEsol and the LDA, with Bader's charges by critic2 (36 atoms): 1,108 s on 16 vCPUs (AMD EPYC).", "a film's one-shot HSE06 single point in VASP, after one in r²SCAN+rVV10 (36 atoms): 1,594 s on 16 vCPUs (AMD EPYC).", "a crystal's single points in VASP, in r²SCAN+rVV10, r²SCAN, PBEsol and the LDA, with Bader's charges by critic2 (12 atoms): 314 s on 8 vCPUs (AMD EPYC).", "a molecule's r²SCAN+rVV10 relaxation in VASP, and its single points in the other functionals (3 atoms): 457 s on 16 vCPUs (AMD EPYC)."]}